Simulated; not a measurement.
{"formula": "V2O3F3", "space_group": "P1", "property": "refractive index and optical absorption", "method": {"name": "r²SCAN+U by independent particles, moved to HSE06's gap, without excitons, local fields, phonons or spin–orbit coupling", "program": "dft", "known_error": "We have no test on magnets, and in our tests on 54 other crystals with direct gaps over 1.2 eV, it missed the refractive index measured below the gap by 3% on average."}, "notes": ["HSE06 can hold up moments and open a false gap in a compound that is really a metal, as many with one d electron or a mixed valence are.", "The onsets share the error of HSE06's gap. In our tests on seven magnetic oxides of Ti or V, HSE06's gap was 0.9 to 2.2 eV wider than the measured one.", "The remaining notes are on the crystal's structure and ground state.", "r²SCAN+U can choose the wrong magnetic order, or give one to a crystal that really has none.", "A U can give moments to a compound with one d electron that really has none, as it does the metal SrVO₃, and VO₂, whose ions really pair."], "caution": "Some of these results are doubtful; see the notes after them.", "structure": {"cell": {"a": 5.133, "b": 5.17, "c": 12.953, "alpha": 90.33, "beta": 90.2, "gamma": 119.96}, "sites": [["V", "1a", 0, 0, 0], ["V", "1a", 0.0065, 0.8999, 0.4984], ["V", "1a", 0.2924, 0.5906, 0.6734], ["V", "1a", 0.3616, 0.6628, 0.1637], ["V", "1a", 0.6423, 0.2854, 0.8253], ["V", "1a", 0.6755, 0.2531, 0.3392], ["O", "1a", 0.2198, 0.8467, 0.5809], ["O", "1a", 0.2235, 0.2573, 0.0813], ["O", "1a", 0.4071, 0.9289, 0.2448], ["O", "1a", 0.4391, 0.3617, 0.7454], ["O", "1a", 0.6552, 0.8348, 0.0861], ["O", "1a", 0.7509, 0.0492, 0.413], ["O", "1a", 0.8913, 0.1746, 0.9214], ["O", "1a", 0.9014, 0.623, 0.4142], ["O", "1a", 1.0142, 0.514, 0.7522], ["F", "1a", 0.0748, 0.2716, 0.5773], ["F", "1a", 0.0837, 0.6829, 0.078], ["F", "1a", 0.3085, 0.0083, 0.9136], ["F", "1a", 0.3185, 0.1939, 0.4172], ["F", "1a", 0.5383, 0.5032, 0.2496], ["F", "1a", 0.5931, 0.9378, 0.748], ["F", "1a", 0.654, 0.7045, 0.577], ["F", "1a", 0.7375, 0.5958, 0.9213], ["F", "1a", 0.9799, 0.3628, 0.2393]], "relaxed_in": "r²SCAN+U (U = 1 eV on V)", "starting_structure": "a calculated one from the Materials Project"}, "values": {"refractive_index_at_long_wavelengths": 2.08, "electronic_permittivity": 4.32, "refractive_index_at_589_nm": 2.22, "refractive_index_at_589_nm_by_polarisation": {"at 54° from a": 2.07, "at 18° from b": 2.2, "at 26° from c": 2.38}, "birefringence_at_long_wavelengths": 0.236, "birefringence_at_589_nm": 0.302, "abbe_number": null, "onset_of_direct_absorption_at_1_per_μm_eV": 2.56, "onset_above_band_gap_eV": 0.15, "onset_of_direct_absorption_at_10_per_μm_eV": 2.94, "direct_absorption_at_589_nm_per_μm": 0, "efficiency_of_an_ideal_solar_cell_0.5_μm_thick_by_direct_absorption_percent": 11.1}, "ground_state": {"method": "r²SCAN+U", "program": "dft", "energy_above_hull_meV_per_atom": 13, "magnetic_order": "antiferromagnetic"}, "notes_on_the_results": {"notes": ["Every transition is moved up by 1.37 eV, which makes the least direct gap 2.41 eV, as in HSE06. That is also its band gap.", "The transition across r²SCAN+U's least direct gap is forbidden or nearly so: its Kane energy 2|p|²/m is under 0.01 eV. The first transition at that point whose mean Kane energy is 1 eV or more lies 3.06 eV higher.", "Some polarisation reaches 1 per μm at 2.41 eV, and at 2.86 eV all of them do, a spread of 0.45 eV. The first polarisation lies at 23° from c and the last at 47° from c, 68° apart. In between, the strongest absorption falls back to 0.90 per μm, at 2.52 eV.", "Up to 9 eV, the mean ε₂, smoothed by 0.1 eV, has peaks of 2.6 at 3.2 eV and 5.7 at 5.8 eV.", "The mean index rises by 0.1852 from 656 to 486 nm, for an Abbe number of 6.6, which doesn't count, since the crystal absorbs at or near those wavelengths.", "Sunlight (AM1.5G) offers 7.4 mA/cm² above the band gap of 2.41 eV, of which a film 500 nm thick on a mirror, with no reflection at its front, absorbs 5.7. With only the radiative loss of a perfect absorber with that gap, a film's efficiency would be 11.1%. That is as uncertain as the absorption near the edge.", "The shift exceeds the gap that it corrects, so the strength of the absorption near the edge is uncertain. Where that absorption is strong, the index is uncertain too, even at long wavelengths. In a magnet one shift for all transitions is crude, and those within an ion's own shell, which colour many such crystals, are missing.", "The remaining notes are on the crystal's structure and ground state.", "Another structure of this formula, one built by analogy in space group P-1, is large and not calculated here, and lies about 7 meV per atom below the crystal by learned potentials' estimate. The estimate rests on a structure that a learned potential relaxed, and DFT didn't."]}, "run_times": {"this_property": ["HSE06 single point with band energies (48 atoms, 12 k-points, bands at 4 k-points, spin-polarised): 1.8 min on 32 vCPUs (AMD EPYC).", "r²SCAN+U single point with independent-particle optics (48 atoms, 96 k-points, 388 bands, k·p interpolation between the k-points, spin-polarised): 9.5 min on 16 vCPUs (AMD EPYC).", "r²SCAN+U single point with independent-particle optics (48 atoms, 96 k-points, 1 k-point for the optics, 120 empty bands, spin-polarised): 19 min on 16 vCPUs (AMD EPYC).", "Together these used 8.6 vCPU-hours."]}}